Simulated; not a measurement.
{"formula": "AcIrH4", "space_group": "C2/c", "property": "orbital make-up of the electronic states", "method": {"name": "r²SCAN, with Löwdin's projections of the states", "program": "our DFT code", "known_error": "In our tests on 61 crystals, our DFT code and VASP agreed within 0.05 eV on a centre and 1 point on a share nine times in ten, but another choice of orbitals often changes a share by 10 to 60% of itself, and typically moves a centre by 0.1 eV, or by 0.3 for an early metal's d and 0.7 for a metal's p."}, "notes": ["Our DFT code projects the states on free atoms' orbitals, made orthogonal by Löwdin's method, and our own script averages over energy, so counts and shares are approximate.", "A shell's centre is the mean energy of the middle 80% of its filled states, over all its element's atoms, and its marks are the means around their 10% and 90% points. Its count includes its share of the bonds, so a formally empty shell has one too.", "Energies are from the valence-band top, and states are counted down to −12 eV, or −17 for Ac 6d. A shell may have gaps between its marks, so its centre is a mean and needn't be a level. Weight in a distant band can pull a mark far out, and the centre too.", "The shares of the highest filled and the lowest empty state are means over any states that are degenerate with them. Those within 0.3 eV can differ, since a flatter band nearby can outweigh that state.", "The rest of the states lies in shells that aren't named, such as most elements' outer s, or in no orbital, as between the atoms. Most metals' empty p shells aren't projected on, so their neighbours' counts and shares take in part of that weight.", "The d shell of Ac is wide enough to take in part of the neighbours' states, so its weight in the filled states can be too high.", "The f shell of Ac is empty in the free atom, so its count is mixed in from other states, and its weight in the filled states depends much on the projection.", "r²SCAN puts the empty f levels of Ac too low, so their share of the lowest empty states can be too high.", "These states are calculated without spin–orbit coupling, which would split Ir 5d.", "The remaining notes are on the crystal's structure and ground state.", "The gap in r²SCAN is typically 20 to 30% too narrow, by our tests.", "With spin–orbit coupling a gap in r²SCAN is usually too narrow, so it needn't be nearer the real one than the gap without."], "structure": {"cell": {"a": 8.141, "b": 4.813, "c": 7.707, "beta": 105.17}, "sites": [["Ac", "4e", 0, 0.2187, 0.25], ["Ir", "4c", 0.25, 0.25, 0], ["H", "8f", 0.0416, 0.2889, 0.912], ["H", "8f", 0.2058, 0.0546, 0.5803]], "relaxed_in": "r²SCAN", "starting_structure": "a calculated one from the Open Quantum Materials Database"}, "values": {"filled_shells": {"Ac 6d": {"electrons_per_atom": 1.8, "centre_eV": -2.67, "lower_mark_eV": -5.8, "upper_mark_eV": -0.6}, "Ac 5f": {"electrons_per_atom": 0.5, "centre_eV": -1.8, "lower_mark_eV": -5.1, "upper_mark_eV": -0.3}, "Ir 5d": {"electrons_per_atom": 8.1, "centre_eV": -1.17, "lower_mark_eV": -4.9, "upper_mark_eV": -0.2}, "H 1s": {"electrons_per_atom": 1.1, "centre_eV": -3.55, "lower_mark_eV": -5.9, "upper_mark_eV": -1.4}}, "shares_within_0.3_eV_of_the_valence_band_top_percent": {"Ir 5d": 77, "H 1s": 5, "Ac 5f": 4, "Ac 6d": 4, "the rest": 10}, "shares_within_0.3_eV_of_the_conduction_band_bottom_percent": {"Ac 6d": 49, "Ac 5f": 12, "Ir 5d": 7, "H 1s": 3, "the rest": 29}, "shares_of_the_highest_filled_state_percent": {"Ir 5d": 83, "Ac 5f": 4, "Ac 6d": 1, "H 1s": 1, "the rest": 12}, "shares_of_the_lowest_empty_state_percent": {"Ac 6d": 51, "Ac 5f": 12, "Ir 5d": 6, "H 1s": 1, "the rest": 31}}, "ground_state": {"method": "r²SCAN", "program": "our DFT code", "energy_above_hull_meV_per_atom": 0, "magnetic_order": "none"}, "run_times": {"this_property": ["Our DFT code, r²SCAN single point with density of states (12 atoms, 144 k-points, 1,568-point k-mesh for the density of states): 15 s on 16 vCPUs (AMD EPYC)."]}}